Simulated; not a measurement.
{"formula": "Sr2CaBi2", "space_group": "Ibam", "property": "refractive index and optical absorption", "method": {"name": "r²SCAN with spin–orbit coupling, by independent particles, with the shift that would give HSE06's gap without the coupling, and without excitons, local fields or phonons", "program": "dft", "known_error": "In our tests it missed 15 measured gaps of compounds of Tl, Pb or Bi by 0.4 eV on average, mostly too low, and eight refractive indices were 4% too high."}, "notes": ["Each transition is smeared by 0.1 eV, which limits how well an onset is placed.", "The remaining notes are on the crystal's structure and ground state.", "Without spin–orbit coupling, the gap in r²SCAN+rVV10 of a compound of Pb, Bi or Po can be far wider than the real one, as it is in PbTe and Bi₂Te₃.", "With spin–orbit coupling a gap in r²SCAN+rVV10 is usually too narrow, so it needn't be nearer the real one than the gap without."], "values": {"refractive_index_at_long_wavelengths": 3.14, "electronic_permittivity": 9.83, "refractive_index_at_589_nm": 3.59, "refractive_index_at_589_nm_by_polarisation": {"along a": 3.87, "along b": 3.59, "along c": 3.29}, "birefringence_at_long_wavelengths": 0.15, "birefringence_at_589_nm": 0.587, "abbe_number": null, "onset_of_direct_absorption_at_1_per_μm_eV": 0.98, "onset_above_band_gap_eV": 0.36, "onset_of_direct_absorption_at_10_per_μm_eV": 1.57, "direct_absorption_at_589_nm_per_μm": 30, "efficiency_of_an_ideal_solar_cell_0.5_μm_thick_by_direct_absorption_percent": 15.6}, "structure": {"cell": {"a": 8.471, "b": 13.205, "c": 7.052}, "sites": [["Sr", "8j", 0.1462, 0.356, 0], ["Ca", "4a", 0, 0, 0.25], ["Bi", "8j", 0.2477, 0.6131, 0]], "relaxed_in": "r²SCAN+rVV10", "starting_structure": "a calculated one from the Alexandria database"}, "ground_state": {"method": "r²SCAN+rVV10", "program": "dft", "energy_above_hull_meV_per_atom": 57, "magnetic_order": "none"}, "notes_on_the_results": {"notes": ["Every transition is moved down by 0.04 eV, which without the coupling would make the least direct gap 1.13 eV, as in HSE06. The coupling narrows r²SCAN's least direct gap by 0.28 eV, to 0.89 eV, which the shift makes 0.84 eV. It narrows r²SCAN's band gap by 0.43 eV, and the same change turns the 1.04 eV in HSE06 into 0.62 eV.", "Some polarisation reaches 1 per μm at 0.91 eV, and at 1.18 eV all of them do, a spread of 0.27 eV. By axis, it is first reached at 1.18 eV along a, 1.00 eV along b and 0.91 eV along c.", "Up to 8 eV, the mean ε₂, smoothed by 0.1 eV, has peaks of 11 at 2.7 eV and 9.2 at 4.3 eV.", "Light of 589 nm lies above the direct gap, so the index there is the real part of a complex one, which we haven't tested and which can change fast with the wavelength. The mean index doesn't rise from 656 nm to 486, where it is 3.73 and 3.21, so it has no Abbe number.", "Sunlight (AM1.5G) offers 61.6 mA/cm² above the band gap of 0.62 eV, of which a film 500 nm thick on a mirror, with no reflection at its front, absorbs 49.5 by direct transitions. With only the radiative loss of a perfect absorber with that gap, a film's efficiency would be 15.6%.", "Without the coupling, by the same functional and shift, absorption would reach 1 per μm at 1.35 eV, which is 0.31 eV above its band gap of 1.04 eV; the spread between polarisations would be 0.48 eV; at 589 nm the absorption would be 20 per μm and the index 3.84; a film's efficiency would be 25.6%."]}, "run_times": {"this_property": ["r²SCAN single point, 2 runs (10 atoms): 8 s (32 k-points) and 15 s (120 k-points) on 4 vCPUs (Intel Xeon).", "r²SCAN single point with band energies, 2 runs (10 atoms, 32 k-points): 19 s (bands at 22 k-points) and 23 s (bands at 46 k-points) on 4 vCPUs.", "HSE06 single point with band energies (10 atoms, 48 k-points, bands at 5 k-points): 23 s on 16 vCPUs (AMD EPYC).", "r²SCAN+SOC single point with band energies (10 atoms, 32 k-points, with a search for the band edges over many further k-points): 14 s on 16 vCPUs (AMD EPYC).", "r²SCAN+SOC single point with independent-particle optics (10 atoms, 180 k-points, 1,440-point k-mesh for the optics, 314 bands): 8.6 min on 16 vCPUs (AMD EPYC).", "r²SCAN single point with independent-particle optics (10 atoms, 180 k-points, 1,440-point k-mesh for the optics, 157 bands): 68 s on 16 vCPUs (AMD EPYC).", "r²SCAN single point with independent-particle optics (10 atoms, 48 k-points, 157 bands, k·p interpolation between the k-points): 84 s on 4 vCPUs (Intel Xeon).", "Together these used 2.9 vCPU-hours."]}}